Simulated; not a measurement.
{"material": "amorphous Ge₂₀Te₅₀Se₂₅S₅", "nominal_atomic_percent": {"Ge": 20.0, "S": 5.0, "Se": 25.0, "Te": 50.0}, "how_its_cells_were_made": "A learned potential (a NEP) cooled 6 melts of about 100 atoms (starting temperature 1200 K) at 0.7 K/ps, under 0.3 GPa, and another, PET-MAD, annealed them. VASP, in r²SCAN+rVV10 without spin, then relaxed each glass's atoms and volume at 0 K. The melts were cooled under a load, which was chosen to bring six trial glasses near their measured densities. So fast a quench leaves more disorder than a real glass has, and the composition may really crystallise or unmix.", "cell": "Number 2 of 6. One cell's values scatter about the glass's.", "atoms_in_the_cell": {"Ge": 20, "S": 5, "Se": 25, "Te": 50}, "structure": {"method": "A learned potential's quench, last relaxed in r²SCAN+rVV10 by our DFT code.", "cubic_cell_side_angstrom": 14.906, "positions_angstrom": {"Ge": [[7.4, 7.65, 7.4], [10.36, 4.09, 11.43], [5.26, 11.9, 12.24], [11.79, 1.09, 12.64], [13.67, 12.7, 12.45], [10.97, 1.0, 9.74], [7.35, 0.97, 0.14], [2.2, 11.43, 11.73], [12.66, 10.67, 2.72], [0.84, 14.6, 4.01], [7.22, 9.98, 14.54], [7.23, 11.26, 9.12], [10.14, 9.56, 0.23], [5.7, 10.55, 5.86], [1.4, 10.72, 3.07], [8.02, 1.6, 5.67], [4.31, 2.74, 10.95], [8.81, 4.57, 5.59], [9.35, 13.84, 7.32], [14.16, 11.99, 5.64]], "S": [[9.06, 10.18, 13.26], [13.05, 12.63, 3.77], [3.49, 13.27, 11.93], [7.1, 12.39, 11.08], [6.83, 3.51, 5.43]], "Se": [[14.57, 9.38, 2.1], [10.32, 14.47, 11.53], [0.36, 14.0, 6.29], [9.38, 2.79, 9.68], [9.0, 5.89, 7.65], [10.75, 3.01, 13.56], [7.65, 0.52, 7.8], [1.08, 10.47, 5.4], [11.71, 11.32, 0.62], [5.57, 12.13, 7.67], [10.17, 2.63, 5.6], [12.99, 1.88, 10.69], [1.55, 13.01, 2.37], [7.35, 2.2, 13.02], [8.5, 2.45, 1.64], [11.5, 14.83, 7.71], [11.99, 11.13, 11.87], [10.94, 9.54, 3.9], [9.47, 11.96, 8.74], [12.65, 11.07, 7.16], [9.49, 6.01, 3.85], [8.29, 9.78, 1.74], [8.8, 5.81, 12.01], [9.55, 13.31, 4.99], [5.97, 12.03, 14.52]], "Te": [[5.19, 6.44, 6.73], [3.79, 8.77, 6.36], [1.71, 2.43, 11.02], [8.9, 13.79, 0.23], [2.73, 5.37, 0.93], [5.08, 0.27, 1.16], [13.71, 9.04, 11.98], [5.74, 7.85, 14.13], [5.1, 11.72, 3.66], [0.11, 3.39, 13.72], [1.34, 7.06, 11.7], [13.13, 14.54, 14.3], [3.74, 2.38, 0.0], [4.34, 14.84, 5.77], [1.41, 3.53, 6.94], [3.18, 0.64, 8.18], [14.72, 13.75, 10.32], [5.9, 0.74, 11.57], [0.22, 3.36, 3.01], [13.42, 4.22, 1.04], [3.61, 9.65, 2.23], [7.21, 5.93, 0.61], [0.57, 11.3, 13.77], [11.76, 7.85, 10.28], [12.58, 5.23, 10.57], [4.83, 5.0, 12.1], [10.81, 7.04, 14.8], [10.53, 0.85, 1.42], [13.62, 1.03, 3.32], [1.26, 1.06, 14.6], [12.07, 5.84, 4.44], [2.4, 8.32, 9.36], [1.91, 7.96, 0.35], [13.53, 7.21, 14.32], [13.59, 2.74, 6.92], [0.79, 11.26, 9.55], [12.39, 8.73, 5.83], [2.81, 1.4, 3.99], [4.76, 2.92, 8.38], [7.22, 8.71, 9.78], [12.33, 5.11, 7.23], [6.39, 6.68, 3.09], [4.07, 9.61, 11.89], [7.53, 14.52, 4.04], [8.02, 9.43, 5.66], [1.24, 4.81, 9.67], [3.93, 5.3, 3.37], [6.89, 5.37, 10.33], [1.22, 6.07, 5.85], [0.11, 7.44, 7.96]]}}, "density": {"method": "The volume that VASP's r²SCAN+rVV10 gave after the learned potential's quench.", "known_error": "It was about 4% under the measured density in 32 chalcogenide glasses and films.", "g_per_cm3": 5.0}, "thermal_conductivity": {"method": "Calculated by the harmonic theory of Allen and Feldman, in r²SCAN+rVV10 without spin, by our plane-wave PAW DFT code. That relaxed the cell's atoms again at its volume, to 0.003 eV/Å, and found its force constants by perturbation theory, at 300 eV and Γ. They were interpolated to 4×4×4 wavevectors, with the long-ranged forces of the Born charges. A mode's diffusivity sums its couplings to the others by the heat flux, and we gave that sum's delta function a Gaussian's standard deviation of 0.32 meV, which is four spacings of the lower half of the modes. The modes have Bose–Einstein statistics, and the structure is frozen at every temperature. Anharmonicity, the long free paths of sound waves, any electrons' heat and a film's interfaces are left out.", "known_error": "It usually reads low, and it failed its check on changes. For about 35 chalcogenide glasses and films at room temperature, it gave a median of about 0.75 of the measured value, and 0.6 to 1.15 for eight in ten. Most bulk selenides read about 0.7, as did Ge₂Sb₂Te₅, the best-measured film, while one laboratory's films and two Te-rich glasses mostly read high. It followed the changes among bulk Ge–Ga–Se glasses, but among like tellurides it did worse than assuming none. Other temperatures are unchecked, and many such glasses soften or crystallise below 600 K.", "at_300_k_w_per_m_k": 0.118, "along_x_y_and_z_at_300_k_w_per_m_k": [0.129, 0.123, 0.101], "by_temperature_w_per_m_k": {"100 K": 0.111, "150 K": 0.115, "200 K": 0.117, "250 K": 0.117, "300 K": 0.118, "400 K": 0.118, "500 K": 0.119, "600 K": 0.119}}, "dielectric_response": {"method": "Perturbation theory in r²SCAN+rVV10 by our DFT code, on one shifted k-point, with the ions' part from the harmonic modes at Γ. One soft mode can dominate that part in a cell.", "known_error": "These weren't checked against measurements, and defect levels in a quenched cell's gap can inflate them. In 99 chalcogenide cells the electronic constant was a median 6% above that of a method in VASP, and the static one 9%. In this cell, the program warned that the k-points may be too few for this response.", "electronic_dielectric_constant": 11.5, "static_dielectric_constant": 18.2, "mean_born_charges_e": {"Ge": 2.42, "S": -1.85, "Se": -1.3, "Te": -0.13}}, "run_times": ["r²SCAN+rVV10 relaxation, perturbation theory with a field and Allen–Feldman sums in our DFT code (100 atoms): 2,839 s on 16 vCPUs (AMD EPYC)."]}